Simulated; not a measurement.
{"material": "amorphous SiO₂/largely crystalline HfO₂ with an oxide layer of Pr, at 10.9×10¹⁴ cations/cm²", "family": "thinner and thicker dipole layers between amorphous silica and largely crystalline hafnia", "design": {"dopant": "Pr", "codopant": null, "share": 50, "cations": 12}, "added_cations_1e14_per_cm2": {"Pr": 10.88}, "method": "Learned potentials made this structure. NEP89 quenched the two films, and PET-MAD relaxed them, and then, with every mass set to 25 u, melted the middle of the stack at 5000 K, held it at 3200 K for 4.5 ps, cooled it to 1400 K in 9 ps and then to 100 K, and relaxed it. r²SCAN in our DFT code at 500 eV (PAW, Γ point, dipole correction) then relaxed it for up to 12 steps, towards 0.12 eV/Å. Atoms tagged 0 stayed where the potentials put them, and those tagged 2 moved as one body. The undoped stacks' and crystalline oxides' values were calculated beforehand in our DFT code, with the same PAW files. A threshold shift is the vacuum step of a blank, which is the same stack with a layer of HfO₂, less this stack's. The learned potential is poor for open 4f shells, so it melted La in place of Pr, and only the DFT relaxation tells the two apart. There Pr is trivalent, with its 4f electrons held in the core, so their levels are left out of the gap. The blank's layer has as many cations as this one. What HSE06 adds to the blank is taken from a blank with eight. No cell was tested for whether bonds still join the silica to the hafnia.", "check_against_measurements": "At this dose the method failed its check. With La, Al and Y, mean shifts from the blank were 0.37 V off, where predicting no shift gives 0.29, though the three came out in the measured order. From the stack with no layer, which wasn't the check's zero, they were 0.20 V off. The measured values were interpolated or scaled from other doses, and the other elements and quantities are unchecked at this one. No measured shift was compared for Pr.", "limits": "There is no silicon channel, gate metal or fixed charge, and the layer was put at the interface by hand. The potentials have no explicit long-range electrostatics. PET-MAD's energies favour large dipoles more than r²SCAN's do, so it probably exaggerates differences between layers. The slab's free faces can set its gap. The melt's height is fixed by an assumed volume for each oxide, which the added thickness mostly repeats.", "note": "This is one small glass. Its step scatters from glass to glass by 0.6 to 1.2 V, depending on the layer, so only the mean of many is a prediction. A state's shares are as our DFT code divides it among the atoms, and another division would give other shares.", "caution": "Some of these results are doubtful; see the notes after them.", "zero_of_the_shifts": "The blank only adds HfO₂ to HfO₂, which should shift nothing, yet its vacuum step lies 0.41 ± 0.05 V from that of the stack with no layer, for an unknown cause. So the zero of these shifts is unsure by about that much, and those from the blank were mostly more negative than the measured ones.", "threshold_shift_of_all_cells_V": {"mean": -0.858, "standard_error": 0.08, "cells": 127, "mean_from_the_stack_with_no_layer": -0.445}, "r2SCAN": {"vacuum_step_hafnia_less_silica_eV": -2.127, "slab_gap_eV": 3.762, "highest_filled_state_shares": {"O": 0.95, "Si": 0.03, "Hf": 0.0, "Pr": 0.02}, "lowest_empty_state_shares": {"O": 0.39, "Si": 0.0, "Hf": 0.6, "Pr": 0.0}, "threshold_shift_V": 0.323, "largest_force_left_eV_per_angstrom": 0.091, "dopants": {"Pr": {"effective_coordination_number": 5.06, "oxygen_bond_angstrom": 2.384, "share_of_its_oxygens_on_Si": 0.37, "share_of_its_oxygens_on_Hf": 0.46}}, "Si_O_Si_bridges": 42, "oxygens_on_one_Si": 12, "O_O_bonds": 0}, "structure_from_the_learned_potentials": {"cell_angstrom": [10.5, 10.5, 31.0], "elements": "O O Si O O O O O O Si Si O Si Si Si O O O Si O O O Si O O O Si Si O O Si O O O Si O Si O O Si O O O O O Si O Si O Si Si O O Si Si Si O O O O O Si O O O O Si Si O O O O Hf Hf O Hf O O Hf O Hf O O Hf Hf O Hf O Hf O O O O O O Hf O O O O O Hf O Hf O O Hf Hf O O Hf O O O O O O O O O Hf O O O O Hf O O Hf Hf Hf O O Hf O Hf Hf O O O O O Hf O Pr O Pr O O Pr O Pr O O O O O O O O O Pr O Pr O Pr Pr Pr Pr O O Pr Pr O", "tags": "100001000111110101000100000111101001000111011101100111001001000100101010111212121111222121222211111122111121212122212122121122121111222222221122111111111111111111111111111111", "positions_angstrom": [[5.227, 4.235, 10.214], [2.27, 1.735, 8.423], [4.449, 5.534, 6.225], [8.019, 7.15, 5.232], [8.524, 3.012, 6.457], [0.371, 2.249, 10.356], [5.318, 6.712, 5.484], [0.569, 9.319, 8.673], [6.514, 10.289, 7.723], [1.927, 1.946, 10.002], [3.265, 7.159, 11.677], [6.005, 8.274, 9.806], [3.322, 9.978, 10.422], [5.395, 0.585, 12.124], [6.81, 8.898, 8.54], [9.282, 9.439, 13.129], [5.598, 1.404, 5.86], [8.324, 9.091, 9.165], [6.651, 0.181, 6.125], [6.735, 7.722, 7.43], [9.37, 0.597, 7.876], [7.019, 0.419, 12.449], [8.494, 4.187, 7.57], [1.124, 5.967, 8.348], [9.398, 8.479, 6.923], [2.342, 7.92, 7.201], [1.857, 1.486, 6.835], [10.004, 3.614, 10.163], [2.981, 3.039, 10.505], [8.311, 1.366, 16.113], [7.927, 5.036, 11.946], [7.057, 4.287, 8.27], [3.801, 4.203, 12.648], [2.818, 5.676, 6.131], [5.484, 4.293, 8.615], [0.598, 9.179, 16.528], [4.62, 2.615, 6.358], [8.17, 0.663, 5.688], [8.886, 5.684, 7.153], [6.288, 7.408, 11.161], [2.538, 6.946, 13.104], [1.246, 2.891, 15.335], [1.88, 10.378, 6.603], [2.938, 8.698, 11.281], [2.284, 0.63, 10.897], [1.165, 6.146, 9.979], [4.791, 5.529, 7.82], [4.305, 3.472, 11.33], [7.192, 6.089, 10.907], [1.972, 9.331, 7.836], [1.638, 6.504, 6.882], [8.695, 3.842, 11.107], [4.849, 10.427, 10.756], [0.036, 3.996, 15.179], [9.27, 1.555, 6.553], [6.573, 7.714, 5.81], [0.552, 4.759, 10.542], [0.367, 1.914, 6.276], [4.869, 4.063, 5.625], [7.158, 9.512, 14.672], [4.868, 2.918, 7.959], [9.285, 6.987, 6.271], [3.149, 9.836, 8.828], [9.183, 3.609, 14.415], [9.59, 3.572, 8.598], [6.321, 9.27, 5.338], [7.702, 9.525, 13.126], [9.541, 9.507, 8.179], [0.358, 7.302, 10.728], [3.066, 2.214, 6.038], [2.731, 6.22, 10.464], [0.346, 6.641, 5.88], [4.915, 4.469, 21.569], [8.339, 4.477, 21.582], [10.144, 0.522, 22.095], [3.128, 0.738, 24.23], [6.629, 0.518, 22.123], [8.378, 9.829, 23.752], [5.038, 9.642, 21.613], [6.626, 7.424, 25.765], [10.085, 1.816, 20.329], [8.382, 0.514, 20.128], [10.238, 5.752, 22.105], [6.644, 1.816, 20.29], [10.127, 5.985, 24.242], [3.124, 4.611, 25.715], [8.381, 3.32, 25.338], [4.778, 5.58, 19.74], [4.879, 8.572, 25.336], [6.836, 8.606, 21.214], [1.379, 7.101, 23.949], [4.876, 1.856, 23.945], [4.878, 7.103, 23.947], [3.125, 9.862, 25.698], [8.488, 5.896, 20.142], [8.34, 9.794, 21.694], [1.426, 2.88, 20.173], [1.657, 8.002, 20.704], [4.798, 2.706, 15.253], [10.178, 1.855, 18.281], [10.126, 7.423, 25.764], [3.128, 5.984, 24.242], [3.117, 0.17, 22.009], [1.41, 4.331, 21.656], [4.954, 0.478, 20.162], [6.676, 3.242, 21.737], [6.627, 5.988, 24.239], [3.219, 1.738, 20.403], [10.131, 2.171, 25.758], [6.562, 5.712, 22.081], [8.378, 8.575, 25.336], [6.666, 8.37, 17.416], [8.383, 4.58, 23.759], [1.382, 1.855, 23.94], [1.373, 9.827, 23.751], [1.333, 0.356, 20.084], [6.63, 9.867, 25.708], [4.388, 8.201, 20.434], [4.883, 9.828, 23.752], [10.132, 4.613, 25.716], [1.22, 9.666, 21.666], [3.128, 2.168, 25.765], [7.139, 4.004, 16.525], [9.873, 8.529, 21.519], [4.873, 4.577, 23.759], [4.877, 3.32, 25.34], [3.184, 3.168, 21.897], [6.628, 4.614, 25.71], [3.091, 6.779, 19.866], [8.431, 2.722, 17.513], [10.262, 6.928, 20.329], [3.116, 5.74, 21.939], [8.376, 7.104, 23.947], [10.13, 0.736, 24.232], [6.628, 2.174, 25.761], [1.378, 8.571, 25.336], [6.628, 0.738, 24.233], [3.13, 7.421, 25.768], [10.127, 9.865, 25.707], [8.379, 1.855, 23.945], [9.787, 7.704, 18.577], [10.072, 3.266, 21.791], [1.38, 3.32, 25.338], [1.378, 4.576, 23.756], [7.136, 2.4, 14.299], [8.876, 5.976, 12.866], [5.179, 8.723, 15.598], [4.64, 0.036, 13.435], [1.289, 5.523, 19.833], [6.595, 7.183, 19.422], [8.429, 3.112, 19.85], [8.734, 9.45, 16.582], [3.092, 1.811, 18.341], [3.12, 4.723, 16.944], [5.325, 6.502, 15.15], [9.19, 7.366, 15.567], [9.972, 4.283, 16.776], [6.702, 1.961, 18.285], [4.866, 6.971, 11.793], [2.703, 7.594, 18.085], [0.772, 5.418, 14.784], [4.985, 3.444, 17.529], [6.992, 8.306, 12.312], [2.174, 9.924, 17.894], [6.907, 4.383, 13.032], [3.434, 5.222, 14.58], [7.618, 5.818, 15.012], [1.465, 3.464, 17.865], [0.59, 6.872, 16.811], [3.492, 10.294, 16.068], [4.864, 2.998, 20.03], [0.063, 7.468, 12.962], [3.136, 1.408, 14.562], [5.182, 2.191, 11.952]]}, "structure_after_r2SCAN": {"cell_angstrom": [10.5, 10.5, 31.0], "elements": "O O Si O O O O O O Si Si O Si Si Si O O O Si O O O Si O O O Si Si O O Si O O O Si O Si O O Si O O O O O Si O Si O Si Si O O Si Si Si O O O O O Si O O O O Si Si O O O O Hf Hf O Hf O O Hf O Hf O O Hf Hf O Hf O Hf O O O O O O Hf O O O O O Hf O Hf O O Hf Hf O O Hf O O O O O O O O O Hf O O O O Hf O O Hf Hf Hf O O Hf O Hf Hf O O O O O Hf O Pr O Pr O O Pr O Pr O O O O O O O O O Pr O Pr O Pr Pr Pr Pr O O Pr Pr O", "tags": "100001000111110101000100000111101001000111011101100111001001000100101010111212121111222121222211111122111121212122212122121122121111222222221122111111111111111111111111111111", "positions_angstrom": [[5.24, 4.325, 10.212], [2.27, 1.735, 8.423], [4.449, 5.534, 6.225], [8.019, 7.15, 5.232], [8.524, 3.012, 6.457], [0.402, 2.292, 10.38], [5.318, 6.712, 5.484], [0.569, 9.319, 8.673], [6.514, 10.289, 7.723], [1.947, 1.99, 9.992], [3.37, 7.258, 11.598], [5.956, 8.339, 9.794], [3.428, 10.094, 10.367], [5.549, 0.72, 11.913], [6.81, 8.898, 8.54], [9.422, 9.62, 12.72], [5.598, 1.404, 5.86], [8.323, 9.081, 9.164], [6.651, 0.181, 6.125], [6.735, 7.722, 7.43], [9.37, 0.597, 7.876], [7.185, 0.607, 12.112], [8.494, 4.187, 7.57], [1.124, 5.967, 8.348], [9.398, 8.479, 6.923], [2.342, 7.92, 7.201], [1.857, 1.486, 6.835], [10.051, 3.666, 10.148], [3.007, 3.107, 10.429], [8.569, 1.638, 15.838], [8.035, 5.207, 11.853], [7.057, 4.287, 8.27], [3.72, 4.151, 12.645], [2.818, 5.676, 6.131], [5.484, 4.293, 8.615], [0.763, 9.466, 16.082], [4.62, 2.615, 6.358], [8.17, 0.663, 5.688], [8.886, 5.684, 7.153], [6.335, 7.486, 11.127], [2.633, 7.132, 13.023], [1.559, 3.21, 15.053], [1.88, 10.378, 6.603], [3.178, 8.811, 11.249], [2.365, 0.7, 10.903], [1.231, 6.185, 9.964], [4.791, 5.529, 7.82], [4.294, 3.559, 11.287], [7.28, 6.219, 10.793], [1.972, 9.331, 7.836], [1.638, 6.504, 6.882], [8.738, 3.937, 11.079], [4.943, 10.65, 10.538], [0.284, 4.263, 14.909], [9.27, 1.555, 6.553], [6.573, 7.714, 5.81], [0.618, 4.796, 10.527], [0.367, 1.914, 6.276], [4.869, 4.063, 5.625], [7.41, 9.928, 14.407], [4.868, 2.918, 7.959], [9.285, 6.987, 6.271], [3.149, 9.836, 8.828], [9.448, 3.81, 14.16], [9.59, 3.572, 8.598], [6.321, 9.27, 5.338], [7.86, 9.735, 12.842], [9.541, 9.507, 8.179], [0.461, 7.381, 10.656], [3.066, 2.214, 6.038], [2.811, 6.293, 10.417], [0.346, 6.641, 5.88], [5.194, 4.759, 21.151], [8.63, 4.74, 21.169], [10.441, 0.797, 21.684], [3.418, 1.009, 23.808], [6.92, 0.785, 21.713], [8.668, 10.101, 23.329], [5.323, 9.898, 21.177], [6.917, 7.696, 25.342], [10.379, 2.083, 19.945], [8.678, 0.781, 19.717], [10.532, 6.04, 21.696], [6.923, 2.078, 19.907], [10.418, 6.257, 23.819], [3.414, 4.883, 25.293], [8.671, 3.592, 24.915], [5.064, 5.845, 19.291], [5.169, 8.844, 24.913], [7.125, 8.897, 20.778], [1.669, 7.373, 23.527], [5.167, 2.128, 23.522], [5.168, 7.375, 23.524], [3.416, 10.133, 25.276], [8.773, 6.159, 19.739], [8.63, 10.061, 21.27], [1.709, 3.153, 19.812], [1.953, 8.236, 20.329], [5.175, 2.978, 15.026], [10.483, 2.091, 17.916], [10.416, 7.695, 25.342], [3.418, 6.256, 23.819], [3.408, 0.436, 21.604], [1.704, 4.625, 21.241], [5.24, 0.741, 19.755], [6.969, 3.525, 21.341], [6.917, 6.259, 23.816], [3.507, 2.009, 20.006], [10.422, 2.443, 25.336], [6.837, 6.0, 21.667], [8.668, 8.847, 24.914], [6.911, 8.655, 17.083], [8.673, 4.851, 23.336], [1.672, 2.127, 23.517], [1.664, 10.099, 23.329], [1.64, 0.616, 19.68], [6.92, 10.139, 25.285], [4.674, 8.449, 20.007], [5.174, 10.1, 23.33], [10.423, 4.885, 25.293], [1.516, 9.923, 21.246], [3.418, 2.439, 25.342], [7.423, 4.385, 16.363], [10.172, 8.809, 21.13], [5.164, 4.849, 23.336], [5.168, 3.592, 24.917], [3.471, 3.447, 21.504], [6.919, 4.886, 25.287], [3.36, 7.074, 19.366], [8.718, 3.019, 17.203], [10.534, 7.215, 19.935], [3.399, 6.013, 21.511], [8.667, 7.376, 23.525], [10.42, 1.008, 23.809], [6.918, 2.446, 25.338], [1.668, 8.843, 24.913], [6.918, 1.01, 23.81], [3.421, 7.693, 25.345], [10.418, 10.137, 25.284], [8.67, 2.127, 23.522], [9.983, 8.068, 18.249], [10.36, 3.552, 21.404], [1.671, 3.592, 24.915], [1.668, 4.848, 23.334], [7.396, 2.565, 14.035], [8.992, 6.174, 12.715], [5.389, 9.119, 15.268], [4.847, 0.121, 13.224], [1.548, 5.806, 19.366], [6.868, 7.424, 19.036], [8.729, 3.377, 19.465], [8.928, 9.74, 16.297], [3.379, 2.136, 17.969], [3.382, 5.105, 16.734], [5.487, 6.859, 14.909], [9.38, 7.656, 15.228], [10.244, 4.553, 16.508], [6.974, 2.22, 17.932], [4.953, 6.95, 11.78], [2.894, 7.992, 17.67], [0.99, 5.71, 14.557], [5.273, 3.756, 17.244], [7.004, 8.46, 12.253], [2.312, 10.306, 17.435], [6.999, 4.622, 12.965], [3.65, 5.532, 14.422], [7.722, 6.115, 14.807], [1.738, 3.773, 17.543], [0.78, 7.191, 16.497], [3.698, 10.659, 15.725], [5.155, 3.266, 19.666], [0.184, 7.668, 12.88], [3.443, 1.83, 14.176], [5.225, 2.316, 11.913]]}, "notes_on_the_results": {"known_limit": "Where our DFT code holds a lanthanide's 4f shell in the core, it uses pslibrary's PAW files with an added f projector. That projector was set by agreement with VASP, so a repeat in VASP isn't wholly independent. "}, "run_times": ["melt and quench of 2 cells with the learned potential PET-MAD, 64 runs (174 atoms): 2,315 to 6,805 s each on 4 vCPUs (AMD EPYC, Intel Xeon).", "r²SCAN relaxation in our DFT code, 128 runs (174 atoms): 188 to 1,014 s each on 16 vCPUs (AMD EPYC, Intel Xeon).", "HSE06 single point in our DFT code, 4 runs (174 atoms): 614 to 946 s each on 16 vCPUs (AMD EPYC, Intel Xeon)."]}